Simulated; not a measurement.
{"formula": "NaH3Se2O6", "space_group": "P2_1/c", "property": "relaxed structure and ground state", "method": {"name": "BEEF-vdW", "program": "VASP 6.6.1", "in_general": "The crystal is relaxed with density functional theory in VASP, a plane-wave PAW code, using BEEF-vdW, a nonlocal van der Waals functional that was trained on molecules, solids and surfaces, with spin. DFT starts from a learned potential's guess (PET-MAD or PET-OMat) where that lies near the starting structure, and from the starting structure too where the guess goes far. A few collinear magnetic orders are tried wherever a moment survives, and the relaxation keeps the starting symmetry unless such an order lowers it. All this is at 0 K, for perfectly ordered crystals, without zero-point energy, spin–orbit coupling or a Hubbard U. VASP gives the energies, forces and stresses, and our own optimiser moves the atoms and the cell, with the stress corrected for the finite cutoff.", "caveats": ["In the real crystal, each H lies in one of two places at random. Here a third of them lie midway between those places, and the rest in one of them."]}, "structure": {"cell": {"a": 5.903, "b": 5.318, "c": 11.716, "beta": 117.96}, "sites": [["Na", "2a", 0, 0, 0], ["H", "2b", 0.5, 0, 0], ["H", "4e", 0.2764, 0.0544, 0.6588], ["Se", "4e", 0.3307, 0.6416, 0.8337], ["O", "4e", 0.1583, 0.713, 0.1921], ["O", "4e", 0.3322, 0.6568, 0.4506], ["O", "4e", 0.339, 0.2105, 0.6354]], "relaxed_in": "BEEF-vdW", "starting_structure": "a calculated one from the Materials Cloud three-dimensional crystals database, as copied in the data set Massive Atomic Diversity", "before_relaxation": {"space_group": "P2_1/c", "cell": {"a": 5.742, "b": 4.739, "c": 11.572, "beta": 118.09}, "sites": [["Na", "2a", 0, 0, 0], ["H", "2b", 0.5, 0, 0], ["H", "4e", 0.2693, 0.029, 0.672], ["Se", "4e", 0.331, 0.6072, 0.8315], ["O", "4e", 0.1386, 0.7033, 0.1956], ["O", "4e", 0.3416, 0.6914, 0.4582], ["O", "4e", 0.3522, 0.2077, 0.6484]]}}, "values": {"volume_Å3_per_atom": 13.54, "density_g_per_cm3": 2.86, "formation_energy_eV_per_atom": -0.99, "band_gap_eV": 4.24, "least_direct_gap_eV": 4.35, "magnetic_order": "none"}, "notes_on_the_results": {"notes": ["Relaxed NaH₃Se₂O₆: space group P2_1/c, 24 atoms in the primitive cell, 13.54 Å³ per atom, 2.86 g/cm³", "Neighbours: Na has 6 O (2 at 2.43, 2 at 2.44 and 2 at 2.51 Å) [NaO₆ octahedron, angles 82 to 98°]. H1 has 2 O at 1.21 Å (180° apart). H2 has 1 O at 1.00 Å, and faces 1 O at 1.71 Å (O–H···O 177°). Se has 3 O (1 at 1.67, 1 at 1.74 and 1 at 1.85 Å) [SeO₃ trigonal pyramid]. O1 has 1 Se at 1.67 Å and 1 Na at 2.51 Å. O2 has 1 H at 1.21 Å, 1 Se at 1.74 Å and 1 Na at 2.44 Å. O3 has 1 H at 1.00 Å, 1 Se at 1.85 Å and 1 Na at 2.43 Å.", "Formation energy: −0.990 eV per atom, from bcc Na (space group Im-3m), H₂ molecules, trigonal Se (space group P3_121) and O₂ molecules.", "Magnetism: no moments survive from a start with parallel spins.", "Band gap (BEEF-vdW): 4.24 eV, indirect, from Γ to a point near k = (0.5, 0.26, 0). The least direct gap is 4.35 eV, at a point near k = (0.5, 0.25, −0.02). Here k is in the reciprocal axes of the conventional cell."]}, "run_times": {"this_calculation": ["The learned potential PET-MAD, first guess at the structure, which DFT may not use (24 atoms): 14 s on 4 vCPUs (AMD EPYC).", "VASP, BEEF-vdW single point, 2 runs (24 atoms): 46 s (18 k-points, spin-polarised, light settings) and 96 s (60 k-points) on 32 vCPUs.", "The learned potential PET-OMat, finite-difference Hessian to precondition DFT's relaxation, 2 runs (24 atoms): 15 to 16 s each on 4 vCPUs (AMD EPYC).", "VASP, BEEF-vdW relaxation, 2 runs (24 atoms, 18 k-points): 1.7 min (3 steps) and 4.8 min (8 steps) on 32 vCPUs.", "VASP, BEEF-vdW single point with band energies (24 atoms, 36 k-points, bands at 140 k-points): 4.2 min on 32 vCPUs (AMD EPYC).", "Together these used 7.1 vCPU-hours."]}}